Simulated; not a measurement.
{"formula": "Cu13Ge3MoS16", "space_group": "P-43n", "property": "Bader charges", "method": {"name": "r²SCAN, with Bader's analysis of the density", "program": "our DFT code", "known_error": "In our tests on over 100 crystals, our DFT code's and VASP's mean charges of an element differed by 0.01 e in the median, and by about 0.3 e at most, in perchlorates, where our DFT code's match a calculation with all the electrons."}, "notes": ["Sites are numbered by element in the order of the structure's list, and are given only where an element's atoms differ by 0.05 e or more.", "A Bader charge is not an oxidation state: in a salt it's usually smaller, and in an alloy it also counts how the atoms share the space.", "Our own script averages the atoms' charges, and gives any maximum of the density on a bond between two like atoms of a non-metal or metalloid to those atoms.", "Electrons between the atoms, as in an electride, count as an atom's unless the density has a maximum there."], "values": {"mean_charges_e": {"Cu": 0.56, "Ge": 1.35, "Mo": 1.3, "S": -0.79}, "charges_of_unlike_sites_e": {"S1": -0.74, "S2": -0.81}, "mean_basin_volumes_Å3": {"Cu": 13.3, "Ge": 13.2, "Mo": 13.4, "S": 22.6}}, "structure": {"cell": {"a": 10.549}, "sites": [["Cu", "6c", 0.25, 0.5, 0], ["Cu", "8e", 0.2472, 0.2472, 0.2472], ["Cu", "12f", 0.2581, 0, 0], ["Ge", "6d", 0.25, 0, 0.5], ["Mo", "2a", 0, 0, 0], ["S", "8e", 0.3759, 0.3759, 0.3759], ["S", "24i", 0.1216, 0.3737, 0.6286]], "relaxed_in": "r²SCAN", "starting_structure": "a measured one from the Crystallography Open Database"}, "ground_state": {"method": "r²SCAN", "program": "our DFT code", "energy_above_hull_meV_per_atom": 0, "magnetic_order": "none"}, "notes_on_the_results": {"notes": ["The remaining notes are on the crystal's structure and ground state.", "The ground state's Fermi level lies less than 0.1 eV below a gap of about 0.7 eV, with 2 holes between them for every 66 atoms."]}, "run_times": {"this_property": ["Our DFT code, r²SCAN single point with Bader charges (66 atoms, 5×5×5 k-mesh): 2.2 min on 16 vCPUs (AMD EPYC)."]}}